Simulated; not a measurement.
{"formula": "Mn3CrP6Te2O24", "space_group": "P1", "property": "electric field gradients and quadrupole couplings", "method": {"name": "r²SCAN+U (U = 1.7 eV on Mn and 1 eV on Cr)", "program": "dft", "known_error": "In our tests on 74 crystals, none a known magnet or with a U, 83 quadrupole couplings lay typically 10% from the measured ones, but small ones can be far off, and in four salts with nearly degenerate d orbitals Fe's Mössbauer splittings were mostly 1.6 to 3 times too large."}, "notes": ["The gradients are for atoms at rest. Vzz is the tensor's principal value of largest size. A coupling is the size of eQVzz/h, for the isotope's tabulated quadrupole moment Q (Stone, IAEA, INDC(NDS)-0833, 2021). A site's number counts its element's sites in the structure's order.", "Spin–orbit coupling is left out, which can move the gradients at and beside Te. In our tests it moved some heavy elements' by next to nothing, and Bi's in Bi₂Se₃ by over half.", "The gradients are those of the magnetic state, whose order, uneven filling of the orbitals or slight distortion can give a site a gradient or an asymmetry that the structure's symmetry forbids. Where it makes a site's atoms differ, the largest is given. An NQR line leaves out the hyperfine field of that order, which would split it.", "The remaining notes are on the crystal's structure and ground state.", "In our tests on oxides, the gap in r²SCAN with a U missed measured ones by 0.5 eV on average, and was about as often too wide as too narrow.", "r²SCAN+U can choose the wrong magnetic order, or give one to a crystal that really has none.", "With a U, an order of the d orbitals can distort a crystal far more than it really does."], "caution": "Some of these results are doubtful; see the notes after them.", "structure": {"cell": {"a": 7.879, "b": 8.143, "c": 9.277, "alpha": 93.79, "beta": 112.74, "gamma": 117.62}, "sites": [["Mn", "1a", 0, 0, 0], ["Mn", "1a", 0.1423, 0.4569, 0.6098], ["Mn", "1a", 0.8282, 0.7535, 0.6252], ["Cr", "1a", 0.7572, 0.292, 0.0504], ["P", "1a", 0.2472, 0.6683, 0.3544], ["P", "1a", 0.3033, 0.8991, 0.9108], ["P", "1a", 0.6099, 0.523, 0.7984], ["P", "1a", 0.6775, 0.3986, 0.3424], ["P", "1a", 0.8678, 0.1783, 0.7586], ["P", "1a", 0.9238, 0.0741, 0.2958], ["Te", "1a", 0.3963, 0.1276, 0.5088], ["Te", "1a", 0.4781, 0.6486, 0.1527], ["O", "1a", 0.019, 0.1645, 0.4758], ["O", "1a", 0.0702, 0.503, 0.2012], ["O", "1a", 0.1037, 0.104, 0.2519], ["O", "1a", 0.1184, 0.7684, 0.7402], ["O", "1a", 0.209, 0.8344, 0.3802], ["O", "1a", 0.2346, 0.9526, 0.0276], ["O", "1a", 0.3164, 0.6071, 0.5089], ["O", "1a", 0.3802, 0.4543, 0.7732], ["O", "1a", 0.4018, 0.77, 0.988], ["O", "1a", 0.4556, 0.7728, 0.3228], ["O", "1a", 0.4769, 0.0721, 0.8905], ["O", "1a", 0.5261, 0.2024, 0.3675], ["O", "1a", 0.6003, 0.4265, 0.6403], ["O", "1a", 0.6192, 0.0733, 0.63], ["O", "1a", 0.6211, 0.3626, 0.1637], ["O", "1a", 0.6281, 0.5543, 0.3833], ["O", "1a", 0.7344, 0.4786, 0.9419], ["O", "1a", 0.7364, 0.7405, 0.8192], ["O", "1a", 0.7709, 0.1245, 0.1848], ["O", "1a", 0.7809, 0.8387, 0.2534], ["O", "1a", 0.8898, 0.2049, 0.933], ["O", "1a", 0.9119, 0.4698, 0.454], ["O", "1a", 0.9436, 0.0419, 0.7382], ["O", "1a", 0.9947, 0.374, 0.7369]], "relaxed_in": "r²SCAN+U (U = 1.7 eV on Mn and 1 eV on Cr)", "starting_structure": "a calculated one from the Materials Project"}, "values": {"sites": {"Mn1": {"Vzz_1e21_V_per_m2": 7.3, "asymmetry": 0.28, "Vzz_axis": "at 81° to its shortest bond (to O)", "isotope": "55Mn", "quadrupole_coupling_size_MHz": 58.2, "highest_NQR_line_MHz": 17.2}, "Mn2": {"Vzz_1e21_V_per_m2": -1.08, "asymmetry": 0.84, "Vzz_axis": "at 76° to its shortest bond (to O)", "isotope": "55Mn", "quadrupole_coupling_size_MHz": 8.64, "highest_NQR_line_MHz": 2.35}, "Mn3": {"Vzz_1e21_V_per_m2": 4.71, "asymmetry": 0.75, "Vzz_axis": "at 84° to its shortest bond (to O)", "isotope": "55Mn", "quadrupole_coupling_size_MHz": 37.6, "highest_NQR_line_MHz": 10.4}, "Cr": {"Vzz_1e21_V_per_m2": 3.46, "asymmetry": 0.99, "isotope": "53Cr", "quadrupole_coupling_size_MHz": 12.5, "highest_NQR_line_MHz": 7.22}, "P1": {"Vzz_1e21_V_per_m2": 5.21, "asymmetry": 0.33}, "P2": {"Vzz_1e21_V_per_m2": 5.93, "asymmetry": 0.16}, "P3": {"Vzz_1e21_V_per_m2": 2.77, "asymmetry": 0.56}, "P4": {"Vzz_1e21_V_per_m2": 3.64, "asymmetry": 0.63}, "P5": {"Vzz_1e21_V_per_m2": 3.63, "asymmetry": 0.4}, "P6": {"Vzz_1e21_V_per_m2": 6.1, "asymmetry": 0.44}, "Te1": {"Vzz_1e21_V_per_m2": -36.1, "asymmetry": 0.12}, "Te2": {"Vzz_1e21_V_per_m2": -46.2, "asymmetry": 0.09}, "O1": {"Vzz_1e21_V_per_m2": 8.21, "asymmetry": 0.3, "isotope": "17O", "quadrupole_coupling_size_MHz": 5.08, "highest_NQR_line_MHz": 1.5}, "O2": {"Vzz_1e21_V_per_m2": 9.76, "asymmetry": 0.43, "isotope": "17O", "quadrupole_coupling_size_MHz": 6.04, "highest_NQR_line_MHz": 1.75}, "O3": {"Vzz_1e21_V_per_m2": -7.04, "asymmetry": 0.95, "isotope": "17O", "quadrupole_coupling_size_MHz": 4.36, "highest_NQR_line_MHz": 1.16}, "O4": {"Vzz_1e21_V_per_m2": 8.85, "asymmetry": 0.49, "isotope": "17O", "quadrupole_coupling_size_MHz": 5.48, "highest_NQR_line_MHz": 1.58}, "O5": {"Vzz_1e21_V_per_m2": 11.6, "asymmetry": 0.38, "isotope": "17O", "quadrupole_coupling_size_MHz": 7.18, "highest_NQR_line_MHz": 2.1}, "O6": {"Vzz_1e21_V_per_m2": 9.03, "asymmetry": 0.27, "isotope": "17O", "quadrupole_coupling_size_MHz": 5.59, "highest_NQR_line_MHz": 1.65}, "O7": {"Vzz_1e21_V_per_m2": 10.4, "asymmetry": 0.43, "isotope": "17O", "quadrupole_coupling_size_MHz": 6.44, "highest_NQR_line_MHz": 1.87}, "O8": {"Vzz_1e21_V_per_m2": 9.9, "asymmetry": 0.39, "isotope": "17O", "quadrupole_coupling_size_MHz": 6.13, "highest_NQR_line_MHz": 1.79}, "O9": {"Vzz_1e21_V_per_m2": 14.6, "asymmetry": 0.32, "isotope": "17O", "quadrupole_coupling_size_MHz": 9.03, "highest_NQR_line_MHz": 2.66}, "O10": {"Vzz_1e21_V_per_m2": 12.9, "asymmetry": 0.68, "isotope": "17O", "quadrupole_coupling_size_MHz": 7.98, "highest_NQR_line_MHz": 2.23}, "O11": {"Vzz_1e21_V_per_m2": 9.83, "asymmetry": 0.38, "isotope": "17O", "quadrupole_coupling_size_MHz": 6.08, "highest_NQR_line_MHz": 1.78}, "O12": {"Vzz_1e21_V_per_m2": 15.1, "asymmetry": 0.4, "isotope": "17O", "quadrupole_coupling_size_MHz": 9.35, "highest_NQR_line_MHz": 2.72}, "O13": {"Vzz_1e21_V_per_m2": 9.55, "asymmetry": 0.77, "isotope": "17O", "quadrupole_coupling_size_MHz": 5.91, "highest_NQR_line_MHz": 1.63}, "O14": {"Vzz_1e21_V_per_m2": 13.8, "asymmetry": 0.31, "isotope": "17O", "quadrupole_coupling_size_MHz": 8.55, "highest_NQR_line_MHz": 2.52}, "O15": {"Vzz_1e21_V_per_m2": 8.96, "asymmetry": 0.47, "isotope": "17O", "quadrupole_coupling_size_MHz": 5.55, "highest_NQR_line_MHz": 1.6}, "O16": {"Vzz_1e21_V_per_m2": 8.17, "asymmetry": 0.93, "isotope": "17O", "quadrupole_coupling_size_MHz": 5.05, "highest_NQR_line_MHz": 1.35}, "O17": {"Vzz_1e21_V_per_m2": 9.65, "asymmetry": 0.17, "isotope": "17O", "quadrupole_coupling_size_MHz": 5.98, "highest_NQR_line_MHz": 1.78}, "O18": {"Vzz_1e21_V_per_m2": 8.08, "asymmetry": 0.64, "isotope": "17O", "quadrupole_coupling_size_MHz": 5.0, "highest_NQR_line_MHz": 1.4}, "O19": {"Vzz_1e21_V_per_m2": 9.38, "asymmetry": 0.3, "isotope": "17O", "quadrupole_coupling_size_MHz": 5.81, "highest_NQR_line_MHz": 1.71}, "O20": {"Vzz_1e21_V_per_m2": 14.5, "asymmetry": 0.33, "isotope": "17O", "quadrupole_coupling_size_MHz": 8.97, "highest_NQR_line_MHz": 2.64}, "O21": {"Vzz_1e21_V_per_m2": 8.77, "asymmetry": 0.73, "isotope": "17O", "quadrupole_coupling_size_MHz": 5.43, "highest_NQR_line_MHz": 1.5}, "O22": {"Vzz_1e21_V_per_m2": 11.2, "asymmetry": 0.13, "isotope": "17O", "quadrupole_coupling_size_MHz": 6.91, "highest_NQR_line_MHz": 2.07}, "O23": {"Vzz_1e21_V_per_m2": 9.04, "asymmetry": 0.45, "isotope": "17O", "quadrupole_coupling_size_MHz": 5.59, "highest_NQR_line_MHz": 1.62}, "O24": {"Vzz_1e21_V_per_m2": 10.0, "asymmetry": 0.49, "isotope": "17O", "quadrupole_coupling_size_MHz": 6.2, "highest_NQR_line_MHz": 1.78}}}, "ground_state": {"method": "r²SCAN+U", "program": "dft", "energy_above_hull_meV_per_atom": 54, "magnetic_order": "ferrimagnetic", "kind_of_order_is_decided_in_this_method": false}, "notes_on_the_results": {"notes": ["By Löwdin's projections, Mn1's d orbitals hold 5.20 electrons, and dxy + dx²−y² − (dxz + dyz)/2 − dz² is +0.04, with z along the axis of Vzz; Mn2's d orbitals hold 4.93 electrons, and dxy + dx²−y² − (dxz + dyz)/2 − dz² is −0.38, with z along the axis of Vzz; Mn3's d orbitals hold 5.19 electrons, and dxy + dx²−y² − (dxz + dyz)/2 − dz² is +0.01, with z along the axis of Vzz. These counts move charge from anions to cations, so they compare only between sites with like neighbours, and to about 0.03 electron. A positive imbalance makes Vzz more positive, but uneven p orbitals, which aren't counted, often outweigh it.", "Where the asymmetry is near 1, Vzz's sign and axis say little.", "The remaining notes are on the crystal's structure and ground state.", "The crystal's relaxation began in space group R3 with 36 atoms in the primitive cell, and didn't keep that symmetry.", "The magnetic order is undecided, since the lowest states are too close to rank with confidence.", "Against the structure on which the magnetic orders were first compared, the lowest one's relaxation strains the crystal by up to 4.7% and shifts atoms by up to 1.57 Å.", "The electrons with a U may settle in several states, and this is the lowest that a search found in this cell."]}, "run_times": {"this_property": ["r²SCAN+U single point with electric field gradients (36 atoms, 80 k-points, spin-polarised): 3.3 min on 16 vCPUs (AMD EPYC).", "r²SCAN+U single point (36 atoms, 80 k-points, spin-polarised): 3.5 min on 16 vCPUs (AMD EPYC).", "Together these used 1.8 vCPU-hours."]}}